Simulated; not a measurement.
{"formula": "ZnMnSe2", "space_group": "R3m", "property": "orbital make-up of the electronic states", "method": {"name": "r²SCAN, with Löwdin's projections of the states", "program": "our DFT code", "known_error": "In our tests on 61 crystals, our DFT code and VASP agreed within 0.05 eV on a centre and 1 point on a share nine times in ten, but another choice of orbitals often changes a share by 10 to 60% of itself, and typically moves a centre by 0.1 eV, or by 0.3 for an early metal's d and 0.7 for a metal's p."}, "notes": ["Our DFT code projects the states on free atoms' orbitals, made orthogonal by Löwdin's method, and our own script averages over energy, so counts and shares are approximate.", "A shell's centre is the mean energy of the middle 80% of its filled states, over all its element's atoms, and its marks are the means around their 10% and 90% points. Its count includes its share of the bonds, so a formally empty shell has one too.", "In our tests against measurement (in arXiv:1505.05245 and arXiv:2007.11150), r²SCAN put the d states of Zn and Cd 1.6 to 3.2 eV too high.", "Energies are from the valence-band top, and states are counted down to −12 eV, or −17 for Zn 3d and Se 4p. A shell may have gaps between its marks, so its centre is a mean and needn't be a level. Weight in a distant band can pull a mark far out, and the centre too.", "The shares of the highest filled and the lowest empty state are means over any states that are degenerate with them. Those within 0.3 eV can differ, since a flatter band nearby can outweigh that state.", "These states are calculated without spin–orbit coupling, which would split Se 4p.", "The remaining notes are on the crystal's structure and ground state.", "r²SCAN can choose the wrong magnetic order, or give one to a crystal that really has none."], "caution": "Some of these results are doubtful; see the notes after them.", "values": {"filled_shells": {"Zn 3d": {"electrons_per_atom": 10.0, "centre_eV": -6.66, "lower_mark_eV": -6.8, "upper_mark_eV": -6.3}, "Mn 3d": {"electrons_per_atom": 5.3, "centre_eV": -2.65, "lower_mark_eV": -3.9, "upper_mark_eV": -0.9}, "Se 4p": {"electrons_per_atom": 5.1, "centre_eV": -2.7, "lower_mark_eV": -4.9, "upper_mark_eV": -0.8}}, "shares_within_0.3_eV_of_the_valence_band_top_percent": {"Se 4p": 64, "Mn 3d": 31, "Zn 3d": 1, "the rest": 4}, "shares_within_0.3_eV_of_the_conduction_band_bottom_percent": {"Mn 3d": 9, "Se 4p": 8, "the rest": 83}, "shares_of_the_highest_filled_state_percent": {"Se 4p": 68, "Mn 3d": 28, "Zn 3d": 2, "the rest": 3}, "shares_of_the_lowest_empty_state_percent": {"Se 4p": 4, "Mn 3d": 2, "the rest": 94}}, "structure": {"cell": {"a": 4.052, "c": 20.132}, "sites": [["Zn", "3a", 0, 0, 0], ["Mn", "3a", 0, 0, 0.4994], ["Se", "3a", 0, 0, 0.3732], ["Se", "3a", 0, 0, 0.8779]], "relaxed_in": "r²SCAN", "starting_structure": "a calculated one from the Materials Project"}, "ground_state": {"method": "r²SCAN", "program": "our DFT code", "energy_above_hull_meV_per_atom": 14, "magnetic_order": "antiferromagnetic"}, "notes_on_the_results": {"notes": ["The rest of the states lies in shells that aren't named, such as most elements' outer s, or in no orbital, as between the atoms. At the conduction-band bottom it is so large that the named shells are a poor description. Most metals' empty p shells aren't projected on, so their neighbours' counts and shares take in part of that weight.", "The remaining notes are on the crystal's structure and ground state.", "A non-collinear magnetic order, of which none was calculated, is likely to be lower.", "In its magnetic order, a distortion shifts atoms by up to 0.02 Å, which is averaged out in the structure that is given.", "Without a U, the gap in r²SCAN of a compound with moments on an open d shell can be several times too narrow."]}, "run_times": {"this_property": ["Our DFT code, r²SCAN single point with density of states (16 atoms, 48 k-points, 567-point k-mesh for the density of states, spin-polarised): 1.9 min on 16 vCPUs (AMD EPYC)."]}}